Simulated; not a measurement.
{"formula": "MgMn4S8", "space_group": "R-3m", "property": "orbital make-up of the electronic states", "method": {"name": "r²SCAN, with Löwdin's projections of the states", "program": "our DFT code", "known_error": "In our tests on 61 crystals, our DFT code and VASP agreed within 0.05 eV on a centre and 1 point on a share nine times in ten, but another choice of orbitals often changes a share by 10 to 60% of itself, and typically moves a centre by 0.1 eV, or by 0.3 for an early metal's d and 0.7 for a metal's p."}, "notes": ["Our DFT code projects the states on free atoms' orbitals, made orthogonal by Löwdin's method, and our own script averages over energy, so counts and shares are approximate.", "A shell's centre is the mean energy of the middle 80% of its filled states, over all its element's atoms, and its marks are the means around their 10% and 90% points. Its count includes its share of the bonds, so a formally empty shell has one too.", "Energies are from the Fermi level, and states are counted down to −12 eV, or −17 for S 3p. A shell may have gaps between its marks, so its centre is a mean and needn't be a level. Weight in a distant band can pull a mark far out, and the centre too.", "Densities of states are of both spins, and are converged to about 5%, except beside narrow peaks and in dips. Those at the Fermi level are averaged over about 0.1 eV, so beside a steep edge they take in its tail.", "The rest of the states lies in shells that aren't named, such as most elements' outer s, or in no orbital, as between the atoms. Most metals' empty p shells aren't projected on, so their neighbours' counts and shares take in part of that weight.", "The remaining notes are on the crystal's structure and ground state.", "Without a U, r²SCAN can turn an insulating sulfide or selenide with moments into a metal, as r²SCAN did GaV₄S₈ in our tests, though most such metals had no gap in HSE06 either.", "r²SCAN can give a metal moments that are too large, or that the real one lacks, and can choose the wrong order."], "caution": "The crystal's structure or ground state is in some doubt; see the notes after the results.", "values": {"filled_shells": {"Mn 3d": {"electrons_per_atom": 5.2, "centre_eV": -3.69, "lower_mark_eV": -5.3, "upper_mark_eV": -1.9}, "S 3p": {"electrons_per_atom": 4.8, "centre_eV": -3.46, "lower_mark_eV": -5.5, "upper_mark_eV": -1.3}}, "states_at_the_fermi_level_per_eV_per_atom": 0.082, "mean_states_per_eV_per_atom_in_ranges_from_the_fermi_level": {"−1.5 to 0 eV": 0.31, "−0.3 to 0 eV": 0.14, "0 to 0.3 eV": 0.14, "0 to 1.5 eV": 0.72}, "shares_at_the_fermi_level_percent": {"S 3p": 56, "Mn 3d": 39, "the rest": 5}, "states_at_the_fermi_level_per_eV_per_atom_of_its_element": {"Mn 3d": 0.1, "S 3p": 0.075}}, "structure": {"cell": {"a": 6.949, "c": 17.938}, "sites": [["Mg", "3a", 0, 0, 0], ["Mn", "3b", 0, 0, 0.5], ["Mn", "9e", 0.5, 0, 0], ["S", "6c", 0, 0, 0.2623], ["S", "18h", 0.1576, 0.8424, 0.5924]], "relaxed_in": "r²SCAN", "starting_structure": "a calculated one from the Materials Project"}, "ground_state": {"method": "r²SCAN", "program": "our DFT code", "energy_above_hull_meV_per_atom": 35, "magnetic_order": "ferrimagnetic"}, "notes_on_the_results": {"notes": ["Within 1.5 eV of the Fermi level the density of states, per eV and atom and averaged over about 0.1 eV, is highest (1.29) at +1.30 eV. Within 1.5 eV of the Fermi level it is lowest (0.080) at −0.05 eV.", "The remaining notes are on the crystal's structure and ground state.", "The Mn ions lie on a symmetry axis and, by a rough count from the net moment, may have their d level partly filled, and no run started from a Jahn–Teller distortion that alternates from ion to ion. So r²SCAN could have missed a gap that needs such a distortion, or an order of the orbitals or charges."]}, "run_times": {"this_property": ["Our DFT code, r²SCAN single point with density of states (13 atoms, 6×6×6 k-mesh, 12×12×12 k-mesh for the density of states, spin-polarised): 37 s on 16 vCPUs (AMD EPYC)."]}}